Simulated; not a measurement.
{"formula": "YP3O9", "space_group": "Cc", "property": "Bader charges", "method": {"name": "r²SCAN, with Bader's analysis of the density", "program": "our DFT code", "known_error": "In our tests on over 100 crystals, our DFT code's and VASP's mean charges of an element differed by 0.01 e in the median, and by about 0.3 e at most, in perchlorates, where our DFT code's match a calculation with all the electrons."}, "notes": ["Sites are numbered by element in the order of the structure's list, and are given only where an element's atoms differ by 0.05 e or more.", "A Bader charge is not an oxidation state: in a salt it's usually smaller, and in an alloy it also counts how the atoms share the space.", "Our own script averages the atoms' charges, and gives any maximum of the density on a bond between two like atoms of a non-metal or metalloid to those atoms.", "The remaining notes are on the crystal's structure and ground state.", "A real form can lie above another if it is made at high pressure or temperature. DFT can also misrank two forms, as r²SCAN puts rutile above anatase, and hcp Co above bcc.", "The gap in r²SCAN is typically 20 to 30% too narrow, by our tests."], "values": {"mean_charges_e": {"Y": 2.41, "P": 3.9, "O": -1.57}, "charges_of_unlike_sites_e": {"O1": -1.55, "O2": -1.55, "O3": -1.55, "O4": -1.61, "O5": -1.61, "O6": -1.61, "O7": -1.54, "O8": -1.55, "O9": -1.54}, "mean_basin_volumes_Å3": {"Y": 12.8, "P": 2.8, "O": 17.8}}, "structure": {"cell": {"a": 14.229, "b": 6.743, "c": 10.078, "beta": 127.59}, "sites": [["Y", "4a", 0, 0.2332, 0], ["P", "4a", 0.152, 0.4114, 0.8349], ["P", "4a", 0.2573, 0.0822, 0.7735], ["P", "4a", 0.3469, 0.3949, 0.6623], ["O", "4a", 0.068, 0.3181, 0.8579], ["O", "4a", 0.1026, 0.4898, 0.1725], ["O", "4a", 0.1363, 0.013, 0.6322], ["O", "4a", 0.2288, 0.4285, 0.4777], ["O", "4a", 0.2505, 0.2529, 0.8774], ["O", "4a", 0.3175, 0.1855, 0.7002], ["O", "4a", 0.3438, 0.0665, 0.3966], ["O", "4a", 0.3603, 0.4527, 0.2798], ["O", "4a", 0.4487, 0.3689, 0.6582]], "relaxed_in": "r²SCAN", "starting_structure": "a calculated one from the Materials Project"}, "ground_state": {"method": "r²SCAN", "program": "our DFT code", "energy_above_hull_meV_per_atom": 12, "magnetic_order": "none"}, "notes_on_the_results": {"notes": ["The basins leave out 5% of the cell, where the density is under 0.001 electrons per bohr³.", "The remaining notes are on the crystal's structure and ground state.", "The crystal lies 12 meV per atom above another structure of this formula, a measured one (COD 1533452) in space group P2_1/m."]}, "run_times": {"this_property": ["Our DFT code, r²SCAN single point with Bader charges (26 atoms, 108 k-points): 29 s on 16 vCPUs (AMD EPYC)."]}}